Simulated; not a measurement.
{"formula": "K2PdTe3O12", "space_group": "R-3m", "property": "electric field gradients and quadrupole couplings", "method": {"name": "r²SCAN", "program": "dft", "known_error": "In our tests on 74 crystals, 83 quadrupole couplings of various elements lay typically 10% from the measured ones, and within 25% four times in five, though small ones can be far off."}, "notes": ["The gradients are for atoms at rest. Vzz is the tensor's principal value of largest size. A coupling is the size of eQVzz/h, for the isotope's tabulated quadrupole moment Q (Stone, IAEA, INDC(NDS)-0833, 2021). A site's number counts its element's sites in the structure's order.", "Spin–orbit coupling is left out, which can move the gradients at and beside Te. In our tests it moved some heavy elements' by next to nothing, and Bi's in Bi₂Se₃ by over half.", "The remaining notes are on the crystal's structure and ground state.", "In our tests on compounds of Rh, Ir, Pd, Pt or Au with oxygen or a halogen, the gap in r²SCAN was typically 30 to 50% narrower than HSE06's, which may itself be too wide."], "caution": "Some of these results are doubtful; see the notes after them.", "structure": {"cell": {"a": 7.202, "c": 17.04}, "sites": [["K", "6c", 0, 0, 0.3709], ["Pd", "3a", 0, 0, 0], ["Te", "9d", 0.5, 0, 0.5], ["O", "18h", 0.1314, 0.8686, 0.1902], ["O", "18h", 0.1379, 0.8621, 0.942]], "relaxed_in": "r²SCAN", "starting_structure": "a guess, made by putting other elements into another crystal's structure, and relaxing or resizing it with learned potentials"}, "values": {"sites": {"K": {"Vzz_1e21_V_per_m2": 0.46, "asymmetry": 0.0, "Vzz_axis": "along c", "isotope": "39K", "quadrupole_coupling_size_MHz": 0.671, "highest_NQR_line_MHz": 0.335}, "Pd": {"Vzz_1e21_V_per_m2": null}, "Te": {"Vzz_1e21_V_per_m2": -18.2, "asymmetry": 0.12}, "O1": {"Vzz_1e21_V_per_m2": 14.0, "asymmetry": 0.56, "isotope": "17O", "quadrupole_coupling_size_MHz": 8.66, "highest_NQR_line_MHz": 2.46}, "O2": {"Vzz_1e21_V_per_m2": 15.0, "asymmetry": 0.93, "isotope": "17O", "quadrupole_coupling_size_MHz": 9.31, "highest_NQR_line_MHz": 2.49}}}, "ground_state": {"method": "r²SCAN", "program": "dft", "energy_above_hull_meV_per_atom": 0, "magnetic_order": "none"}, "notes_on_the_results": {"notes": ["In 10²¹ V/m², Vzz comes out as +4.21 (asymmetry 0.00) at Pd. That isn't given as a value, since it's what is left of large parts that cancel, on which our codes have disagreed.", "Where the asymmetry is near 1, Vzz's sign and axis say little."]}, "run_times": {"this_property": ["r²SCAN single point with electric field gradients (18 atoms, 175 k-points): 12 s on 4 vCPUs (AMD EPYC)."]}}